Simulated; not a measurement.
{"formula": "I2O5", "space_group": "P2_1/c", "property": "band gap under pressure", "method": {"name": "r²SCAN, from cells of slightly less and more volume with the shape and atoms relaxed, at 0 K", "program": "dft", "known_error": "In our tests of r²SCAN on nine mostly stiff crystals without moments, the gap's dE/d ln V was on average 1.0 eV from the measured one and its dE/dP 7 meV per GPa, though a soft crystal's error per GPa can be many times that."}, "notes": ["The slopes leave out spin–orbit coupling, which can change them.", "The remaining notes are on the crystal's structure and ground state.", "The gap in r²SCAN is typically 20 to 30% too narrow, by our tests."], "caution": "Some of these results are doubtful; see the notes after them.", "values": {"gap_slope_with_pressure_meV_per_GPa": null, "gap_slope_with_log_volume_eV": -0.01, "least_direct_gap_slope_with_log_volume_eV": -0.05, "hydrostatic_bulk_modulus_GPa": null}, "structure": {"cell": {"a": 11.034, "b": 5.068, "c": 8.237, "beta": 107.25}, "sites": [["I", "4e", 0.126, 0.1188, 0.2157], ["I", "4e", 0.3739, 0.6783, 0.1589], ["O", "4e", 0.0145, 0.6544, 0.6545], ["O", "4e", 0.1958, 0.0367, 0.4341], ["O", "4e", 0.2497, 0.5305, 0.6209], ["O", "4e", 0.3095, 0.0066, 0.7968], ["O", "4e", 0.4897, 0.6429, 0.8339]], "relaxed_in": "r²SCAN", "starting_structure": "a calculated one from the Materials Project"}, "ground_state": {"method": "r²SCAN", "program": "dft", "energy_above_hull_meV_per_atom": 0, "band_gap_eV": 3.22, "band_gap_with_spin_orbit_eV": 3.14, "magnetic_order": "none"}, "notes_on_the_results": {"notes": ["With 2% less and more volume (steps of 0.02 in ln V), and the shape and atoms relaxed, the pressure changes by +0.51 and −0.45 GPa, which is a bulk modulus of 24.0 GPa. Each 1% of volume changes a by 0.16%, b by 0.34% and c by 0.47%, and the angles too. Since layers, chains and molecules are too easily squeezed without dispersion forces, that modulus can't be trusted, and nor can a slope per GPa, so neither counts as a result.", "The r²SCAN gap changes by −1 meV when squeezed and by −1 meV when stretched, so dE/d ln V is −0.01 eV and dE/dP is 0.4 meV per GPa. The two sides differ, so that slope is rough.", "The least direct gap changes by +1 meV when squeezed and by −1 meV when stretched, so its dE/d ln V is −0.05 eV and its dE/dP is 2.2 meV per GPa.", "A slope of under 1 eV in the volume is within the method's error, so even its sign is unsure."]}, "run_times": {"this_property": ["r²SCAN relaxation in a fixed cell, 7 runs (28 atoms, 96 k-points): from 21 s (5 steps) to 98 s (8 steps) on 16 vCPUs, summing to 5.1 min.", "r²SCAN single point with band energies, 3 runs (28 atoms, 24 k-points): from 19 s (bands at 35 k-points) to 28 s (bands at 58 k-points) on 16 vCPUs (Intel Xeon), summing to 74 s.", "Together these used 1.7 vCPU-hours."]}}